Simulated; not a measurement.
{"formula": "Li2O2", "space_group": "P6_3/mmc", "property": "point defect", "of": {"defect": "C on O's site"}, "method": {"name": "r²SCAN supercell at one k-point, searched from several starting structures in PBEsol, corrected for its size, and set against HSE06's band edges", "program": "VASP 6.6.1, with our DFT code for the band edges and the permittivity, and pydefect 0.10.1 for the correction", "known_error": "Twenty-four acceptors' levels were 0.26 eV from measured ones on average, and mostly too deep; formation energies were 0.5 eV off for Schottky and Frenkel pairs, nearly all in halides, and a like calculation of neutral oxygen vacancies was 0.8 eV off."}, "notes": ["Charges from +2 to −2 were calculated, in a supercell of 96 atoms whose images lie 9.8 Å apart. There, at one k-point, VASP relaxed 15 defect structures with PBEsol, and then, with r²SCAN, the best at each charge that the defect held. A relaxation stops, often at its first step in the second functional, once it is predicted to gain under 4 meV more in the first or 8 meV in the second, and that gain is counted. One that runs out of steps may have up to 50 meV left. The size correction (after Kumagai and Oba) uses a static permittivity of 7.2 to 11.5 by axis.", "The remaining notes are on the crystal's structure and ground state.", "The gap in r²SCAN is typically 20 to 30% too narrow, by our tests."], "caution": "Some of these results are doubtful; see the notes after them.", "values": {"host_band_gap_eV": 4.44, "stable_charges": [1, 0, -2], "further_charges_may_be_stable": true, "transition_levels": [{"charges": "+1/0", "above_valence_band_eV": 1.12, "below_conduction_band_eV": 3.31}, {"charges": "0/-2", "above_valence_band_eV": 1.15, "below_conduction_band_eV": 3.29}], "formation_energy_with_fermi_level_at_valence_band_top_eV": {"+1": 5.66, "0": 6.79, "-2": 9.09}, "formation_energy_with_fermi_level_in_mid_gap_eV": 4.65, "growth_for_these_energies": {"chemical_potentials_from_elements_at_0_K_eV": {"C": -5.87, "O": -0.16}, "in_equilibrium_with": ["solid Li₂O from the Materials Project", "solid Li₂CO₃ from the Materials Project"]}, "unpaired_electrons": {"+1": 1, "0": 0, "-2": 0}, "capture_of_a_carrier": {"charge_before": 1, "captures": "electron", "zero_phonon_line_eV": 3.31, "relaxation_energy_eV": 1.72, "mean_phonon_energy_meV": 108, "huang_rhys_factor": 15.9, "classical_barrier_to_nonradiative_capture_eV": 0.37, "emission_peak_if_radiative_eV": 1.59, "emission_width_at_300_K_eV": 1.03}}, "structure": {"cell": {"a": 3.112, "c": 7.595}, "sites": [["Li", "2a", 0, 0, 0], ["Li", "2c", "1/3", "2/3", 0.25], ["O", "4f", "1/3", "2/3", 0.6494]], "relaxed_in": "r²SCAN", "starting_structure": "a calculated one from the Materials Project"}, "ground_state": {"method": "r²SCAN", "program": "our DFT code", "energy_above_hull_meV_per_atom": 0, "magnetic_order": "none"}, "notes_on_the_results": {"notes": ["Aligned by the mean electrostatic potential, HSE06's valence-band top lies 0.91 eV below r²SCAN's, and its conduction-band bottom 0.73 eV above r²SCAN's, whose gap is 2.80 eV with the supercell's settings. Unless it is said below, a deep level stays put while those edges move, so its depth changes by that edge's shift.", "The level (0/−2) is where those two charges cross, but the charge −1 may be stable between them, since its hole might trap itself in so polar a crystal, and no distortion that would trap it was calculated. The charge of 0 may not be stable at all, since the state at a charge of −1 may lie lower.", "At a charge of −2, it has 4 O at 1.39 to 1.49 Å, where O had 1 O at 1.53 Å, and lies 0.8 Å off the site, and 4 O atoms have moved 0.9 to 1.1 Å towards the defect's site. At a charge of 0, it has 2 O at 1.29 to 1.35 Å, where O had 1 O at 1.53 Å, and one O atom has moved 1.8 Å towards the defect's site. At a charge of +1, with one unpaired electron and 81% of the atoms' spin on one C and two O, it has 2 O at 1.25 Å, where O had 1 O at 1.53 Å, and one O atom has moved 1.9 Å towards the defect's site.", "By these energies the crystal can't form from O₂ at 1000 K and 1 bar (−1.10 eV for O), so the growth that needs the least of that gas is taken, whether or not it is the best.", "At a charge of +1 the defect can capture an electron from the conduction-band bottom, which frees 3.31 eV. The atoms then move, by 1.9 amu^½ Å in mass-weighted distance, and give 1.72 eV to phonons, so the emission peaks at 1.59 eV. Of that relaxation, 0.50 eV is the correction for the cell's size, mostly for the ions' polarisation beyond it. The motion and its forces are only those within the cell. By the forces that set off that motion, the phonons' mean energy is 108 meV, and so the Huang–Rhys factor is 16. That makes the band 1.02 eV wide at half its height in the cold, and 1.03 eV at 300 K. The two states' parabolas cross 0.37 eV up, which is the classical barrier to capture without light. Any error in HSE06's gap passes into these energies. Stiff modes rule the phonons' mean energy, so the Huang–Rhys factor is a lower bound. The electron is taken from its band's edge, though by this method it first traps itself in this crystal, by perhaps 1.92 eV, which would lower the zero-phonon line by as much. In our tests in GaN, this method's emission peaks were 0.15 to 0.9 eV too low.", "These further numbers aren't settled. A state at a charge of −1 isn't counted, since a carrier might trap itself more deeply. If it is counted, then by r²SCAN's own states, at +2, +1, 0, −1 and −2, the metastable (−1/−2) lies 0.22 eV above the valence-band top.", "With the Fermi level at the valence-band top, the formation energy is 6.77 eV at a charge of +2. By these runs that charge is never stable, and in a larger cell the defect may not keep it.", "Only the nearest neighbours are listed, so longer bonds may be left out. HSE06 often makes so wide a gap too narrow, by a few tenths of an eV or, in the widest, by over 2 eV, so levels may lie further from one edge or both than is given, and one just inside the true gap may be missed. The edges' error also passes into the formation energies of charged states, and of those with a shallow or localised carrier."]}, "run_times": {"this_property": ["Our DFT code, r²SCAN single point (8 atoms, 192 k-points): 2 s on 4 vCPUs (AMD EPYC).", "Our DFT code, HSE06 single point with band energies (8 atoms, 192 k-points, bands at 1 k-point): 17 s on 16 vCPUs (AMD EPYC).", "Our DFT code, r²SCAN single point with band energies (8 atoms, 324 k-points, bands at 4 k-points): 4 s on 4 vCPUs (AMD EPYC).", "Our DFT code, r²SCAN DFPT Γ-point phonons, permittivity and Born charges with their ground state (8 atoms, 324 k-points, 400-point k-mesh for the field's response in a reduced basis): 61 s on 16 vCPUs (Intel Xeon).", "pydefect, finite-size charge corrections, 16 runs: 2 to 4 s each on 4 vCPUs (AMD EPYC), summing to 49 s.", "Its runs, timed or not, include those on the perfect crystal, and any on an element, but not those behind its hull of competing phases."]}}